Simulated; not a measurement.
{"step": "(CH3)3CNH2* → CH3C(CH2)(CH3)NH2* + H*", "covered_by": "NH*, 12 in the cell, or 10.7 a nm²", "face": "Mo(110)", "about": "Part of a network of reactions for the thermal atomic layer deposition of Mo on itself. The slab was cut from the crystal at rev-vdW-DF2's lattice (a = 3.149 Å), and is 6.7 Å thick, with its lowest 50% of atoms held. In rev-vdW-DF2's tests of this slab with Cl, CO and an adatom, a finer k-mesh than the energies' moved an energy of adsorption by up to 0.03 eV (1.5%), a wider cell (where the site was the same) by 0.02 eV (0.8%), and more held layers by 0.02 eV (0.9%), where the percentages are of those energies' mean size. ", "method": "Plane-wave PAW DFT in our DFT code. rev-vdW-DF2 made the structures and vibrations, from starts that learned potentials proposed, and r²SCAN+rVV10, optB88-vdW and RPBE are single points on those structures. optB88-vdW is close kin to rev-vdW-DF2, so their agreement shows little. RPBE has no dispersion, so it binds large fragments too weakly, to the slab and to each other. A star marks what is adsorbed. Energies are electronic, with no zero-point energy unless they say so. PET-MAD ran with D3 dispersion. The slab is Mo64, with its lowest 32 atoms held, in a cell of 1.12 nm² by 25 Å, with a dipole correction. Its k-mesh is 2×2 shifted for structures and 3×3 for energies, which are extrapolated from a Gaussian smearing of 0.2 eV. Each energy had a search for lower electronic states. rev-vdW-DF2's also tested for a magnet, and the other methods have spin only where it found one. In a bond or a structure the slab's atoms are marked (s) and the layer's (l), and z is from the slab's highest atom under the layer alone. Atoms count as bonded within 1.22 times the sum of their covalent radii plus 0.1 Å, and hollows of different stacking aren't told apart. Wavenumbers are with the slab held still, so by the reduced mass the stretch of a bond to one of its atoms is too low, by up to about half where that atom is much the lighter. The layer is held still too, so the stretch of a heavy atom's bond to one of its light atoms can be several times too low. The layer's copies are spectators, and whatever the equation names is added to them. Every structure has that same count, which stay whole on the slab but are arranged anew, and its energy is taken against the layer alone, as its own search arranged it, which needn't be the lowest way. What is added can squeeze the spectators into the rest of a small cell, which can cost more than on a wide face at this coverage. Only a metal atom that is added, bare or in a complex, may bond to spectators, and not if one of its ligands is their like. Any other bond to one counts as another species, and so as another step. Whether such a layer would form, or last at a process's temperature, isn't tested here. Each reactant and product is at its lowest found, in a cell of its own with the whole layer.", "the_layer_alone_in_rev-vdW-DF2": {"copies_by_their_bonds": {"N to 3 Mo": 8, "N to 4 Mo": 4}}, "search": "The learned potential PET-MAD began 18 scans and 40 guesses with the bonds half made, tried tops in 64 further arrangements of the spectators, and refined the lowest. DFT tried 2 of its lowest paths, and a lower one may exist. Moves between sites, of the spectators too, are taken to be faster than the step.", "known_errors": ["Against 15 barriers of small molecules on Ru, Rh, Ir and NiAl, derived from measurements (three are those of functionals that match molecular beams, one of them RPBE), the mean absolute error was 0.41 eV (46% of the mean size) in rev-vdW-DF2, 0.50 (55%) in r²SCAN+rVV10, 0.35 (39%) in optB88-vdW and 0.16 (18%) in RPBE. On average rev-vdW-DF2 put the 7 from the gas 0.56 eV (77%) too low, the 5 splittings on the surface 0.29 eV (31%) too low and the 3 recombinations 0.28 eV (22%) too high. In rev-vdW-DF2, 29 differences between them of over 0.2 eV (0.87 on average) were 58% off, and 86% had the right sign. So rev-vdW-DF2 missed our pass mark (0.2 eV and 25%, with differences under 50% off and 85% right in sign). RPBE met it. Trends between faces are barely tested. No measured case had a halogen, a precursor or a large ligand, or was on Mo or a silicide.", "That check is of clean faces. Among spectators only two values were checked, water's binding among O on Ru and CO's barrier to burning among O on Rh (with 0.44 of a layer, against the measured 0.5), and the mean absolute error was 0.18 eV (20% of the mean size) in rev-vdW-DF2, 0.33 (37%) in r²SCAN+rVV10, 0.18 (21%) in optB88-vdW and 0.27 (30%) in RPBE. These are too few for a pass.", "A lower arrangement may exist. A fragment that is no step's reactant has seldom had such a start.", "Of 161 random states and tops on covered faces, a search twice as long from another seed found one lower by over 0.1 eV for 29 (18%), by 1.12 eV at most, and only a higher one for 25. It found one for 1 of the 2 that had none.", "In 14 random cases with no spin in the narrower cells, VASP's r²SCAN+rVV10 gave the saddles' heights over their two ends within 0.008 eV of this program's on average (1.0% of their mean size), and 0.04 eV at worst."], "outcome": "The top is a saddle that was converged on DFT's forces, with a negative curvature along its mode. DFT relaxations from its two sides gave the structures before and after it. Those could stop at 0.05 eV/Å, so either may be a shelf and no true minimum.", "top_above_the_reactants_eV": {"covered": {"rev-vdW-DF2": 1.17, "r²SCAN+rVV10": 1.2, "optB88-vdW": 1.31, "RPBE": 1.7, "range": "0.53 eV, 39% of their mean size (0.14 eV without RPBE)"}, "clean": {"rev-vdW-DF2": 0.64, "r²SCAN+rVV10": 0.66, "optB88-vdW": 0.72, "RPBE": 0.87}}, "top_above_the_free_molecule_eV": {"covered": {"rev-vdW-DF2": 0.55, "r²SCAN+rVV10": 0.44, "optB88-vdW": 0.55, "RPBE": 2.15, "range": "1.71 eV, 185% of their mean size (0.11 eV without RPBE)", "signs": "agree"}, "clean": {"rev-vdW-DF2": -0.7, "r²SCAN+rVV10": -0.83, "optB88-vdW": -0.68, "RPBE": 0.5}}, "rise_of_the_top_from_the_clean_face_eV": {"rev-vdW-DF2": 1.25, "r²SCAN+rVV10": 1.27, "optB88-vdW": 1.24, "RPBE": 1.65, "range": "0.41 eV, 30% of their mean size (0.03 eV without RPBE)", "signs": "agree"}, "rates": {"about": "By transition-state theory, at kT/h over the highest in free energy of the top and the two sides, with no tunnelling, diffusion or count of equivalent paths. Where two fragments meet, a constant is per site, and is to be multiplied by both coverages. The adsorbate's atoms vibrate harmonically on a rigid slab, with imaginary modes and those under 50 cm⁻¹ raised to that, which understates the entropy of what is loosely bound. They leave out the layer's own vibrations and the entropy of its arrangements. The products apart have no energy here, so no rise to them is counted.", "°C": [200, 300, 400], "forward": {"rev-vdW-DF2_zero_point_change_to_the_top_eV": -0.15, "rev-vdW-DF2_prefactor_over_the_top_at_300_°C_per_s": "6.0e+11", "log10_rate_constant_per_s": {"rev-vdW-DF2": [0.9, 2.8, 4.2], "r²SCAN+rVV10": [0.5, 2.5, 3.9], "optB88-vdW": [-0.6, 1.6, 3.1], "RPBE": [-4.8, -1.9, 0.1], "range": [5.7, 4.7, 4.1], "range_without_RPBE": [1.5, 1.2, 1.1]}}, "from_the_gas": {"about": "Of an ideal gas that is trapped at every collision, and then either leaves or takes this step, on 15 sites a nm². It assumes a free way to where the path begins, which may be a ready hole in the layer, so the real chance may be orders of magnitude lower.", "collisions_per_site_and_s_at_10_Pa": [9400.0, 8600.0, 7900.0], "log10_chance_per_collision_if_the_way_in_is_free": {"rev-vdW-DF2": [-10.8, -9.9, -9.2], "r²SCAN+rVV10": [-9.7, -8.9, -8.3], "optB88-vdW": [-10.9, -9.9, -9.2], "RPBE": [-27.9, -24.0, -21.2], "range": [18.2, 15.1, 12.9], "range_without_RPBE": [1.2, 1.0, 0.9]}}}, "in_rev-vdW-DF2": {"apart": {"(CH3)3CNH2*": "N to 1 Mo"}, "along_the_path": {"before": {"eV_against_the_top_on_the_structures_mesh": -1.12, "parting_C1–H4_Å": 1.1, "bonded": "N to 1 Mo"}, "top": {"eV_against_the_top_on_the_structures_mesh": 0.0, "parting_C1–H4_Å": 1.57, "bonded": "C to 1 Mo; H to 2 Mo; N to 1 Mo"}, "after": {"eV_against_the_top_on_the_structures_mesh": -0.28, "parting_C1–H4_Å": 2.25, "bonded": "C to 1 Mo; H to 3 Mo; N to 1 Mo"}}, "at_the_top": {"bonds_to_the_slab_Å": {"C1–Mo(s)": [2.46], "H4–Mo(s)": [1.81, 2.0], "N14–Mo(s)": [2.39]}, "own_bonds_Å": {"C1–C5": 1.55, "C5–C6": 1.54, "C5–C10": 1.54, "C5–N14": 1.51}, "bader_charge_e": -0.4, "bader_charges_e": {"C1": -0.19, "C5": 0.31, "C6": 0.02, "C10": 0.02, "N14": -1.0}, "work_function_eV": {"the_layer_alone": 2.9, "with_it": 2.55}, "wavenumbers_cm-1": "781i 79 102 150 188 193 217 253 324 362 397 403 496 523 572 718 732 756 853 903 929 983 1012 1028 1061 1122 1153 1205 1289 1341 1364 1414 1427 1430 1447 1453 1544 1629 2919 2924 2947 2981 2990 3004 3013 3017 3261 3363", "to_the_nearest_spectators_Å": ["H12–H(l) 1.77", "H3–H(l) 1.82", "H15–N(l) 2.04"], "structure_Å": "C1 0.00 0.00 2.56; H2 -0.57 -0.90 2.82; H3 1.05 -0.18 2.83; H4 -0.82 0.37 1.27; C5 -0.52 1.23 3.35; C6 -1.68 0.81 4.26; H7 -2.12 1.67 4.78; H8 -2.48 0.32 3.67; H9 -1.33 0.09 5.01; C10 0.56 1.86 4.24; H11 0.98 1.09 4.91; H12 1.39 2.29 3.67; H13 0.13 2.66 4.86; N14 -1.02 2.31 2.41; H15 -2.02 2.15 2.22; H16 -0.97 3.23 2.87; Mo(s) 0.56 -0.03 0.17; Mo(s) -2.28 0.18 -0.09; Mo(s) -0.37 2.60 0.12; H(l) 1.60 1.79 1.99; H(l) 2.47 -0.96 1.99; N(l) -3.50 1.20 1.20"}}, "notes": ["In RPBE the reactant lies above the free molecule at this structure, so barriers and rates from that state mean little there."], "run_times": ["a search for a fragment's layers with the learned potential PET-MAD (100 atoms): 1,037 s on 16 vCPUs (AMD EPYC).", "anneals by molecular dynamics, and relaxations with a learned potential, and not DFT (88 atoms): 86 s on one shared H100.", "relaxations with a learned potential, and not DFT (88 atoms): 1 s on one shared H100.", "rev-vdW-DF2 relaxation of a slab in our DFT code, 5 runs (88 atoms): 40 to 64 s each on 16 vCPUs (AMD EPYC).", "rev-vdW-DF2 single point on a slab in our DFT code, with a search for lower electronic states, 4 runs (88 to 104 atoms): 22 to 915 s each on 16 vCPUs (AMD EPYC, Intel Xeon).", "a search for a fragment's poses with the learned potential PET-MAD (80 atoms): 191 s on 16 vCPUs (AMD EPYC).", "a search for a step's saddles with the learned potential PET-MAD, 2 runs (80 to 104 atoms): 791 to 1,182 s each on 16 vCPUs (AMD EPYC, Intel Xeon).", "a search for a fragment's poses among spectators with the learned potential PET-MAD (104 atoms): 258 s on 16 vCPUs (AMD EPYC).", "rev-vdW-DF2 search for a saddle and its ends in our DFT code, with the learned potential PET-MAD choosing the steps (104 atoms): 820 s on 16 vCPUs (AMD EPYC).", "r²SCAN+rVV10 single point on a slab in our DFT code, with a search for lower electronic states, 2 runs (88 to 104 atoms): 134 to 370 s each on 16 vCPUs (AMD EPYC, Intel Xeon).", "optB88-vdW single point on a slab in our DFT code, with a search for lower electronic states, 2 runs (88 to 104 atoms): 40 to 109 s each on 16 vCPUs (AMD EPYC, Intel Xeon).", "RPBE single point on a slab in our DFT code, with a search for lower electronic states, 2 runs (88 to 104 atoms): 44 to 115 s each on 16 vCPUs (AMD EPYC, Intel Xeon).", "rev-vdW-DF2 force constants of an adsorbate by finite differences in our DFT code, 3 runs (104 atoms): 522 to 2,226 s each on 16 vCPUs (AMD EPYC, Intel Xeon)."]}